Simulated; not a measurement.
{"formula": "ZnWO4", "space_group": "P2/c", "property": "Raman spectrum", "method": {"name": "harmonic modes at Γ, from force constants, Born charges and Raman tensors by perturbation theory in r²SCAN, with Placzek's formula for a powder's areas at 532 nm and 300 K, off resonance", "program": "The DFT code, with our own scripts for the modes, their symmetries and their areas", "known_error": "In our tests on 40 insulators, half of 110 measured Raman lines were met within 1.4%, and nine in ten within 7%; the line of largest area was the one that is measured strongest in 8 of 10 crystals (whose spectra we took from memory), and no efficiency was set against a measured one."}, "notes": ["Strongest means of largest area. Widths aren't calculated, and a narrow line may stand taller.", "The values leave out spin–orbit coupling.", "The remaining notes are on the crystal's structure and ground state.", "In a wide-gap oxide of Ti, V, Nb, Ta, Mo or W, the gap in r²SCAN is typically 0 to 15% below the measured edge of absorption, by our tests."], "caution": "The crystal's structure or ground state is in some doubt; see the notes after the results.", "structure": {"cell": {"a": 4.675, "b": 5.725, "c": 4.912, "beta": 90.57}, "sites": [["Zn", "2e", 0, 0.1797, 0.25], ["W", "2f", 0.5, 0.683, 0.25], ["O", "4g", 0.2438, 0.124, 0.5969], ["O", "4g", 0.2832, 0.394, 0.0635]], "relaxed_in": "r²SCAN", "starting_structure": "a measured one from the Crystallography Open Database"}, "values": {"lines_allowed_by_symmetry": 18, "strongest_line_cm-1": 901, "strongest_line_percent_of_area": 42, "strongest_line_efficiency_1e-9_per_cm_per_sr": 990, "total_efficiency_1e-9_per_cm_per_sr": 2300, "lines": [{"frequency_cm-1": 87, "symmetry": "Bg", "area_percent_of_strongest": 14, "kinetic_energy_and_motion": "W 77%, Zn 16%"}, {"frequency_cm-1": 122, "symmetry": "Ag", "area_percent_of_strongest": 12, "kinetic_energy_and_motion": "Zn 60%, W 36%"}, {"frequency_cm-1": 344, "symmetry": "Ag", "area_percent_of_strongest": 25, "kinetic_energy_and_motion": "O 98%"}, {"frequency_cm-1": 410, "symmetry": "Ag", "area_percent_of_strongest": 8, "kinetic_energy_and_motion": "O 98%"}, {"frequency_cm-1": 542, "symmetry": "Ag", "area_percent_of_strongest": 20, "kinetic_energy_and_motion": "O 100%; stretches W–O"}, {"frequency_cm-1": 665, "symmetry": "Bg", "area_percent_of_strongest": 8, "kinetic_energy_and_motion": "O 97%; stretches W–O"}, {"frequency_cm-1": 708, "symmetry": "Ag", "area_percent_of_strongest": 12, "kinetic_energy_and_motion": "O 97%; stretches W–O"}, {"frequency_cm-1": 901, "symmetry": "Ag", "area_percent_of_strongest": 100, "kinetic_energy_and_motion": "O 97%; stretches W–O"}], "other_lines_cm-1": [145, 169, 192, 194, 276, 279, 318, 361, 507, 784], "optical_modes_by_where_symmetry_allows_them": {"Raman": "8Ag + 10Bg", "infrared": "7Au + 8Bu"}, "mean_electronic_permittivity": 4.9}, "measured": ["The measured highest Raman-active phonon that isn't an LO mode is 906 cm⁻¹, by Raman spectroscopy, on a single crystal (Krutyak et al., 2020).", "A measured frequency includes anharmonicity, which a harmonic one leaves out, and a mode that the measurement doesn't see can lie higher."], "ground_state": {"method": "r²SCAN", "program": "dft", "energy_above_hull_meV_per_atom": 0, "magnetic_order": "none"}, "notes_on_the_results": {"notes": ["Of the 18 lines, 8 are described in full. What is described has about 84% of the area, and takes in the 8 strongest.", "This crystal's measured lines, matched by symmetry and order, are from Errandonea et al. (arXiv:0809.0207; at 300 K).", "A separate calculation of its harmonic spectrum, by frozen waves, found no imaginary mode at its own wavevectors.", "The remaining notes are on the crystal's structure and ground state.", "Learned potentials relaxed some other structures of this formula and put them higher, and DFT didn't calculate them, so one may still be lower."]}, "run_times": {"this_property": ["r²SCAN DFPT Γ-point phonons, permittivity and Born charges with their ground state (12 atoms, 72 k-points, 288-point k-mesh for the field's response in a reduced basis): 5.0 min on 16 vCPUs (Intel Xeon).", "r²SCAN DFPT Raman tensors and χ⁽²⁾ with their ground state (12 atoms, 48 k-points, 144-point k-mesh for the field's response in a reduced basis): 6.0 min on 16 vCPUs (AMD EPYC).", "Together these used 2.9 vCPU-hours."]}}